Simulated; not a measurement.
{"formula": "SrRh2Sn2", "space_group": "I4/mmm", "property": "electric field gradients and quadrupole couplings", "method": {"name": "r²SCAN", "program": "dft", "known_error": "In our tests on 74 crystals, 83 quadrupole couplings of various elements lay typically 10% from the measured ones, and within 25% four times in five, though small ones can be far off."}, "notes": ["The gradients are for atoms at rest. Vzz is the tensor's principal value of largest size. A coupling is the size of eQVzz/h, for the isotope's tabulated quadrupole moment Q (Stone, IAEA, INDC(NDS)-0833, 2021).", "Spin–orbit coupling is left out, which can move the gradients at and beside Sn. In our tests it moved some heavy elements' by next to nothing, and Bi's in Bi₂Se₃ by over half."], "caution": "Some of these results are doubtful; see the notes after them.", "structure": {"cell": {"a": 4.434, "c": 11.542}, "sites": [["Sr", "2a", 0, 0, 0], ["Rh", "4d", 0, 0.5, 0.25], ["Sn", "4e", 0, 0, 0.3677]], "relaxed_in": "r²SCAN", "starting_structure": "a calculated one from the Open Quantum Materials Database"}, "values": {"sites": {"Sr": {"Vzz_1e21_V_per_m2": -4.31, "asymmetry": 0.0, "Vzz_axis": "along c", "isotope": "87Sr", "quadrupole_coupling_size_MHz": 31.8, "highest_NQR_line_MHz": 5.3}, "Rh": {"Vzz_1e21_V_per_m2": -1.68, "asymmetry": 0.0}, "Sn": {"Vzz_1e21_V_per_m2": 8.32, "asymmetry": 0.0}}}, "ground_state": {"method": "r²SCAN", "program": "dft", "energy_above_hull_meV_per_atom": 7, "magnetic_order": "none"}, "notes_on_the_results": {"notes": ["At Rh and Sn, a coarser mesh of k-points may change the gradient by up to a quarter, or by 0.04 × 10²¹ V/m² where it is small.", "The remaining notes are on the crystal's structure and ground state.", "The crystal lies 7 meV per atom above another structure of this formula, one from OQMD in space group P4/nmm."]}, "run_times": {"this_property": ["r²SCAN single point with electric field gradients (5 atoms, 4,000 k-points): 12 s on 16 vCPUs (Intel Xeon).", "r²SCAN single point with electric field gradients (5 atoms, 1,600 k-points): 17 s on 4 vCPUs (Intel Xeon).", "Together these used 4.3 vCPU-minutes."]}}